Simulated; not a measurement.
{"formula": "CuC5NH3I4", "space_group": "P-1", "property": "refractive index and optical absorption", "method": {"name": "r²SCAN+rVV10 by independent particles, moved to HSE06's gap, without excitons, local fields, phonons or spin–orbit coupling", "program": "dft", "known_error": "In our tests on 54 crystals with direct gaps over 1.2 eV, it missed the refractive index measured below the gap by 3% on average, while Abbe numbers were about a quarter too high, and absorption near the edge was often only half the measured."}, "notes": ["Local fields would lower the index and the absorption most for light polarised perpendicular to its chains. If p, d or f levels of I form a band edge, spin–orbit coupling mixes them, which can brighten a weak or forbidden transition, though not one that parity forbids, and can shrink the spread between polarisations.", "The onsets share the error of HSE06's gap. In our tests on 80 compounds of Cu or Ag, HSE06 missed the measured gap by 0.35 eV on average, and was usually too narrow.", "Coordinates of k are in the reciprocal axes of the conventional cell.", "The remaining notes are on the crystal's structure and ground state.", "r²SCAN binds monovalent Cu in halides too weakly against divalent Cu and the metal, by 0.3 to 0.5 eV for each Cu atom in our tests against measurement. So it makes the real CuCl, CuBr and CuI unstable, and halides with less Cu too stable.", "r²SCAN+rVV10 puts Cu's and Ag's filled d levels too high, so such a compound's gap is typically 0.6 to 1.1 eV too narrow, and can close."], "caution": "Some of these results are doubtful; see the notes after them.", "structure": {"cell": {"a": 4.148, "b": 11.149, "c": 12.092, "alpha": 79.71, "beta": 88.71, "gamma": 83.25}, "sites": [["Cu", "2i", 0.2309, 0.0809, 0.4828], ["C", "2i", 0.0134, 0.335, 0.3769], ["C", "2i", 0.0302, 0.5624, 0.7074], ["C", "2i", 0.1011, 0.4331, 0.1866], ["C", "2i", 0.2788, 0.324, 0.1705], ["C", "2i", 0.3204, 0.2248, 0.2586], ["N", "2i", 0.1861, 0.2303, 0.3598], ["H", "2i", 0.0657, 0.5115, 0.119], ["H", "2i", 0.091, 0.6646, 0.5402], ["H", "2i", 0.46, 0.139, 0.2481], ["I", "2i", 0.0706, 0.9701, 0.1134], ["I", "2i", 0.2884, 0.4, 0.6721], ["I", "2i", 0.2878, 0.8893, 0.388], ["I", "2i", 0.4727, 0.3031, 0.0133]], "relaxed_in": "r²SCAN+rVV10", "starting_structure": "a measured one from the Crystallography Open Database"}, "values": {"refractive_index_at_long_wavelengths": 2.23, "electronic_permittivity": 4.98, "refractive_index_at_589_nm": 2.7, "refractive_index_at_589_nm_by_polarisation": {"at 40° from a": 2.05, "at 43° from b": 2.36, "at 17° from c": 3.46}, "birefringence_at_long_wavelengths": 0.671, "birefringence_at_589_nm": 1.409, "abbe_number": null, "onset_of_direct_absorption_at_1_per_μm_eV": 2.08, "onset_above_band_gap_eV": 0.07, "onset_of_direct_absorption_at_10_per_μm_eV": 2.41, "direct_absorption_at_589_nm_per_μm": 2.1, "efficiency_of_an_ideal_solar_cell_0.5_μm_thick_by_direct_absorption_percent": 19.6}, "ground_state": {"method": "r²SCAN+rVV10", "program": "dft", "energy_above_hull_meV_per_atom": 282, "magnetic_order": "none"}, "notes_on_the_results": {"notes": ["Every transition is moved up by 0.78 eV, which makes the least direct gap 2.08 eV, as in HSE06. The band gap in HSE06 is 2.01 eV, and without phonons nothing is absorbed between the two.", "The transition across r²SCAN+rVV10's least direct gap, at the zone-boundary point k = (0, 0.5, 0.5), is weak: its Kane energy 2|p|²/m is 0.45 eV, as a mean over polarisations. The first transition at that point whose mean Kane energy is 1 eV or more lies 0.62 eV higher.", "Some polarisation reaches 1 per μm at 2.08 eV, and at 2.68 eV all of them do, a spread of 0.60 eV. The first polarisation lies at 44° from a and the last at 30° from a, 63° apart.", "Up to 9 eV, the mean ε₂, smoothed by 0.1 eV, has peaks of 5.4 at 2.6 eV, 4.7 at 4.7 eV and 4.6 at 8.7 eV.", "Light of 589 nm lies above the direct gap, so the index there is the real part of a complex one, which we haven't tested and which can change fast with the wavelength. The mean index rises by 0.1602 from 656 to 486 nm, for an Abbe number of 10.6, which doesn't count, since the crystal absorbs at or near those wavelengths.", "Sunlight (AM1.5G) offers 14.4 mA/cm² above the band gap of 2.01 eV, of which a film 500 nm thick on a mirror, with no reflection at its front, absorbs 12.5 by direct transitions. With only the radiative loss of a perfect absorber with that gap, a film's efficiency would be 19.6%.", "Spin–orbit coupling, which is left out, narrows the least direct gap by 0.06 eV, and may move the onsets by as much."]}, "run_times": {"this_property": ["HSE06 single point with band energies (28 atoms, 28 k-points, bands at 9 k-points): 57 s on 32 vCPUs (AMD EPYC).", "r²SCAN+rVV10 single point with independent-particle optics (28 atoms, 40 k-points, 20-point k-mesh for the optics, 221 bands, k·p interpolation between the k-points): 52 s on 16 vCPUs (AMD EPYC).", "r²SCAN+rVV10 single point with independent-particle optics (28 atoms, 40 k-points, 1 k-point for the optics, 39 empty bands): 34 s on 16 vCPUs (AMD EPYC).", "Together these used 53 vCPU-minutes."]}}